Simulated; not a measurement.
{"formula": "Ba2Ca2BiSbO", "space_group": "I4mm", "property": "refractive index and optical absorption", "method": {"name": "r²SCAN+rVV10 by independent particles, moved to HSE06's gap, without excitons, local fields, phonons or spin–orbit coupling", "program": "dft", "known_error": "In our test on PbTe, whose gap spin–orbit coupling nearly closes, this method falsely made it a solar cell of 28% efficiency."}, "notes": ["If p, d or f levels of Bi and Sb form a band edge, spin–orbit coupling mixes them, which can shrink the spread between polarisations.", "The onsets share the error of HSE06's gap. In our tests on 56 compounds of Tl, Pb or Bi, HSE06 without spin–orbit coupling missed the measured gap by 0.5 eV on average, and was usually too wide.", "Coordinates of k are in the reciprocal axes of the conventional cell.", "The remaining notes are on the crystal's structure and ground state.", "The ground state's two gaps alone don't show whether spin–orbit coupling has inverted the bands.", "Without spin–orbit coupling, the gap in r²SCAN+rVV10 of a compound of Pb, Bi or Po can be far wider than the real one, as it is in PbTe and Bi₂Te₃.", "With spin–orbit coupling a gap in r²SCAN+rVV10 is usually too narrow, unless the bands are inverted, so it needn't be nearer the real one than the gap without."], "caution": "Some of these results are doubtful; see the notes after them.", "values": {"refractive_index_at_long_wavelengths": 2.91, "electronic_permittivity": 8.44, "refractive_index_at_589_nm": 3.21, "refractive_index_at_589_nm_by_polarisation": {"across c": 3.17, "along c": 3.29}, "birefringence_at_long_wavelengths": 0.236, "birefringence_at_589_nm": 0.117, "abbe_number": null, "onset_of_direct_absorption_at_1_per_μm_eV": 0.9, "onset_above_band_gap_eV": 0.02, "onset_of_direct_absorption_at_10_per_μm_eV": 2.45, "direct_absorption_at_589_nm_per_μm": 7.4, "efficiency_of_an_ideal_solar_cell_0.5_μm_thick_by_direct_absorption_percent": 28.0}, "structure": {"cell": {"a": 4.908, "c": 17.73}, "sites": [["Ba", "2a", 0, 0, 0], ["Ba", "2a", 0, 0, 0.3293], ["Ca", "4b", 0, 0.5, 0.1623], ["Bi", "2a", 0, 0, 0.7914], ["Sb", "2a", 0, 0, 0.5368], ["O", "2a", 0, 0, 0.1616]], "relaxed_in": "r²SCAN+rVV10", "starting_structure": "a calculated one from the Open Quantum Materials Database"}, "ground_state": {"method": "r²SCAN+rVV10", "program": "dft", "energy_above_hull_meV_per_atom": 1, "magnetic_order": "none"}, "notes_on_the_results": {"notes": ["Spin–orbit coupling takes much of HSE06's gap, so this spectrum, which lacks it, may be far from the real one.", "Every transition is moved up by 0.23 eV, which makes the least direct gap 0.89 eV, as in HSE06. That is also its band gap.", "The transition across r²SCAN+rVV10's least direct gap, at the zone-boundary point k = (0, 0, 1), is allowed: its Kane energy 2|p|²/m is 3.03 eV, as a mean over polarisations (4.6 across c and 0.00 along c). That is summed over the 2 transitions within about 0.03 eV of the lowest.", "Some polarisation reaches 1 per μm at 0.89 eV, and at 1.79 eV all of them do, a spread of 0.91 eV. By axis, it is first reached at 0.89 eV across c and 1.79 eV along c.", "Up to 8 eV, the mean ε₂, smoothed, has peaks of 10 at 3.0 eV and 9.7 at 5.0 eV.", "Light of 589 nm lies above the direct gap, so the index there is the real part of a complex one, which we haven't tested and which can change fast with the wavelength. The mean index rises by 0.6722 from 656 to 486 nm, for an Abbe number of 3.3, which doesn't count, since the crystal absorbs at or near those wavelengths.", "Sunlight (AM1.5G) offers 52.1 mA/cm² above the band gap of 0.89 eV, of which a film 500 nm thick on a mirror, with no reflection at its front, absorbs 50.8. With only the radiative loss of a perfect absorber with that gap, a film's efficiency would be 28.0%.", "Spin–orbit coupling, which is left out, narrows the least direct gap by 0.50 eV, and may move the onsets by as much. The absorption at 589 nm could then be much stronger. A solar cell's efficiency could be far from this one.", "Spin–orbit coupling may invert these bands, which would make this spectrum's edge false."]}, "run_times": {"this_property": ["HSE06 single point (7 atoms, 64 k-points): 13 s on 16 vCPUs (AMD EPYC).", "r²SCAN+rVV10 single point with independent-particle optics, 2 runs (7 atoms, 147 k-points): 33 s (1 k-point for the optics, 32 empty bands) and 2.2 min (58 empty bands) on 4 vCPUs (AMD EPYC).", "Together these used 14 vCPU-minutes."]}}